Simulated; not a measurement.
{"material": "amorphous As₄₁Te₅₉", "nominal_atomic_percent": {"As": 41.0, "Te": 59.0}, "how_its_cells_were_made": "A learned potential (a NEP) cooled 6 melts of about 100 atoms (starting temperature 1200 K) at 0.7 K/ps, under 0.3 GPa, and another, PET-MAD, annealed them. VASP, in r²SCAN+rVV10 without spin, then relaxed each glass's atoms and volume at 0 K. The melts were cooled under a load, which was chosen to bring six trial glasses near their measured densities. So fast a quench leaves more disorder than a real glass has, and the composition may really crystallise or unmix.", "cell": "Number 1 of 6. One cell's values scatter about the glass's.", "atoms_in_the_cell": {"As": 40, "Te": 58}, "structure": {"method": "A learned potential's quench, last relaxed in r²SCAN+rVV10 by our DFT code.", "cubic_cell_side_angstrom": 14.706, "positions_angstrom": {"As": [[6.64, 10.56, 8.22], [9.27, 13.53, 0.51], [4.85, 6.35, 5.76], [4.05, 10.17, 0.36], [13.51, 6.54, 13.13], [13.31, 9.64, 13.84], [5.4, 12.71, 2.73], [10.6, 4.94, 11.56], [9.43, 3.73, 8.14], [4.83, 1.34, 3.97], [5.01, 1.87, 0.04], [12.87, 12.04, 14.44], [2.3, 13.62, 8.68], [5.99, 3.52, 3.86], [13.9, 12.28, 8.96], [8.58, 6.21, 10.99], [3.34, 2.39, 12.98], [12.19, 11.34, 10.52], [10.45, 11.45, 14.59], [5.4, 11.73, 10.05], [9.93, 10.48, 9.9], [6.33, 3.9, 0.48], [5.78, 5.66, 13.56], [11.01, 8.72, 8.46], [10.59, 10.52, 2.18], [6.71, 0.12, 2.81], [1.94, 14.59, 10.95], [10.19, 9.68, 6.31], [4.44, 4.49, 7.4], [3.88, 4.89, 3.95], [0.14, 7.08, 1.03], [7.39, 11.14, 2.57], [11.97, 6.97, 11.24], [12.12, 1.96, 10.31], [0.78, 5.79, 11.83], [10.76, 7.86, 4.68], [11.53, 4.19, 9.41], [4.74, 1.76, 9.62], [4.23, 0.46, 11.65], [0.93, 9.19, 14.65]], "Te": [[8.78, 6.16, 5.14], [12.91, 4.21, 14.08], [12.49, 10.91, 5.67], [12.38, 2.85, 6.33], [14.19, 9.56, 11.23], [2.13, 12.31, 12.39], [13.05, 9.58, 2.19], [0.51, 0.58, 4.36], [2.68, 7.05, 9.06], [5.7, 9.54, 11.54], [4.66, 12.74, 0.2], [12.49, 13.46, 7.09], [1.77, 5.17, 0.17], [13.6, 13.54, 2.85], [2.94, 11.14, 9.34], [7.98, 13.38, 12.98], [6.65, 9.65, 0.54], [8.73, 12.2, 8.24], [14.08, 5.35, 4.26], [10.03, 3.95, 2.8], [10.31, 8.52, 12.6], [14.35, 10.06, 7.65], [6.58, 3.31, 6.41], [14.32, 5.79, 9.45], [3.22, 1.97, 1.98], [7.85, 1.38, 12.02], [6.76, 9.46, 4.58], [9.39, 7.42, 0.45], [2.31, 2.6, 9.23], [7.43, 6.95, 2.87], [8.55, 2.88, 14.24], [4.3, 4.53, 11.73], [2.73, 7.8, 6.39], [8.82, 7.21, 8.53], [11.69, 1.78, 2.43], [9.41, 1.11, 8.31], [7.48, 4.05, 9.89], [1.96, 14.1, 14.59], [14.27, 2.9, 11.78], [14.29, 0.92, 13.97], [5.39, 7.54, 9.68], [11.54, 6.09, 1.73], [11.27, 0.56, 14.66], [3.46, 9.78, 2.92], [12.66, 6.81, 6.13], [9.99, 1.05, 5.55], [5.35, 11.41, 6.13], [2.39, 13.35, 4.91], [4.08, 6.66, 0.61], [10.84, 12.76, 3.66], [4.75, 14.37, 8.02], [7.71, 13.9, 5.07], [2.59, 3.5, 5.86], [1.12, 7.39, 3.49], [13.67, 1.34, 8.23], [1.15, 11.44, 3.19], [12.62, 13.36, 12.13], [1.9, 8.27, 12.34]]}}, "density": {"method": "The volume that VASP's r²SCAN+rVV10 gave after the learned potential's quench.", "known_error": "It was about 4% under the measured density in 32 chalcogenide glasses and films.", "g_per_cm3": 5.43}, "thermal_conductivity": {"method": "Calculated by the harmonic theory of Allen and Feldman, in r²SCAN+rVV10 without spin, by our plane-wave PAW DFT code. That relaxed the cell's atoms again at its volume, to 0.003 eV/Å, and found its force constants by perturbation theory, at 300 eV and Γ. They were interpolated to 4×4×4 wavevectors. The long-ranged forces of the Born charges are left out in this cell, where the filled and empty levels at that k-point, which may be a defect's, lie within 0.5 eV, and the levels there are smeared by 0.05 eV. A mode's diffusivity sums its couplings to the others by the heat flux, and we gave that sum's delta function a Gaussian's standard deviation of 0.3 meV, which is four spacings of the lower half of the modes. The modes have Bose–Einstein statistics, and the structure is frozen at every temperature. Anharmonicity, the long free paths of sound waves, any electrons' heat and a film's interfaces are left out.", "known_error": "It usually reads low, and it failed its check on changes. For about 35 chalcogenide glasses and films at room temperature, it gave a median of about 0.75 of the measured value, and 0.6 to 1.15 for eight in ten. Most bulk selenides read about 0.7, as did Ge₂Sb₂Te₅, the best-measured film, while one laboratory's films and two Te-rich glasses mostly read high. It followed the changes among bulk Ge–Ga–Se glasses, but among like tellurides it did worse than assuming none. Other temperatures are unchecked, and many such glasses soften or crystallise below 600 K.", "cautions": ["Some of these results are doubtful; see the notes after them."], "at_300_k_w_per_m_k": 0.129, "along_x_y_and_z_at_300_k_w_per_m_k": [0.11, 0.143, 0.134], "by_temperature_w_per_m_k": {"100 K": 0.122, "150 K": 0.126, "200 K": 0.128, "250 K": 0.129, "300 K": 0.129, "400 K": 0.129, "500 K": 0.13, "600 K": 0.13}, "notes_on_the_results": {"cautions": ["In this cell, some interpolated modes away from Γ are imaginary, and are left out."]}}, "run_times": ["r²SCAN+rVV10 relaxation, perturbation theory and Allen–Feldman sums in our DFT code (98 atoms): 1,035 s on 16 vCPUs (AMD EPYC)."]}